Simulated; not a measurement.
{"formula": "BaSe", "space_group": "Fm-3m", "property": "the optical frequencies, with the atoms that move in each", "method": {"name": "lattice dynamics at Γ, starting from the crystal as relaxed in r²SCAN+D3", "program": "our DFT code", "run_in": "r²SCAN+D3", "as_run": ["Our DFT code calculated the vibrations at Γ by perturbation theory in r²SCAN+D3, for the relaxed crystal."], "in_general": "The harmonic frequencies at the zone centre of the primitive cell are calculated in the ground state's own method and magnetic order, for a metal or an insulator. They leave out the longitudinal shift, anharmonicity and the rest of the zone, so they can't show that a crystal is stable. Against 15 or more crystals' measurements, r²SCAN's and HSE06's highest frequency was typically 2 or 3% off, more if soft. Our DFT code gives the force constants, or VASP the forces on displaced atoms, from which our own scripts take them. The scripts impose the crystal's symmetry and the acoustic sum rule, and find the modes."}, "notes": ["Our DFT code calculated the vibrations at Γ by perturbation theory in r²SCAN+D3, for the relaxed crystal."], "values": {"lowest_optical_vibration_at_Γ_in_cm⁻¹": 110, "highest_vibration_at_Γ_without_the_longitudinal_shift_in_cm⁻¹": 110}, "structure": {"cell": {"a": 6.611}, "sites": [["Ba", "4a", 0, 0, 0], ["Se", "4b", 0.5, 0.5, 0.5]], "relaxed_in": "r²SCAN+D3", "starting_structure": "a measured one from the Crystallography Open Database"}, "notes_on_the_results": {"notes": ["Optical vibrations at Γ in cm⁻¹: 110 (×3). Its kinetic energy is 63% Se and 37% Ba. In a polar crystal these are the transverse frequencies.", "Each element's frequency in cm⁻¹, if one of its atoms moved in every primitive cell, all in step, with the other atoms held, as a root mean square over sites and directions: Ba 67 and Se 88. The root mean square of all the frequencies at Γ, with the three acoustic ones as zero, is 78 cm⁻¹."]}, "run_times": {"this_calculation": ["Our DFT code, r²SCAN+D3 DFPT Γ-point phonons with their ground state (2 atoms, 6×6×6 k-mesh): 8 s on 4 vCPUs (Intel Xeon)."]}}